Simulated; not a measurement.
{"formula": "Zn2AlO2N", "space_group": "Cmc2_1", "property": "Seebeck coefficient against doping and temperature", "of": {"carriers": "electrons"}, "method": {"name": "Boltzmann equation at a constant relaxation time, on r²SCAN's bands with spin–orbit coupling", "program": "The DFT code and BoltzTraP2 26.3.1", "known_error": "In our only tests with gaps over 1 eV in r²SCAN, on three oxides and TiCoSb, whose gaps reach 2.2 eV, it fell short of all 14 measured coefficients, typically by a third."}, "notes": ["BoltzTraP2 interpolated the bands from 127 k-points that symmetry leaves distinct, and misses further points near the edges by about 3 meV.", "Each mass is that of one parabolic band with as many electrons and the same conductivity or Seebeck coefficient.", "The values without an axis are for grains of all orientations side by side.", "While one sign of carrier conducts, the coefficient depends on how the relaxation time changes with energy, and not on its length. The second set of values has scattering in proportion to the density of states, which in doped crystals missed measurements by more, nearly always falling short, and sometimes had the wrong sign.", "The highest power factor is sought among the dopings of 10¹⁷ to 10²¹ per cm³ that give the coefficient the carriers' own sign, and leave the Fermi level within 0.5 eV of the gap.", "Doping only moves the Fermi level in the static crystal's bands, which is crude at 10²¹ per cm³. Phonon drag and polarons are left out, and whether the crystal can be so doped or so heated isn't calculated.", "The remaining notes are on the crystal's structure and ground state.", "The gap of an oxide of Zn, Cd, In or tetravalent Sn in r²SCAN is often half the real one."], "caution": "Some of these results are doubtful; see the notes after them.", "values": {"net_doping_per_cm3": [1e+18, 1e+19, 1e+20, 1e+21], "seebeck_coefficient_microvolt_per_K": {"300 K": [-329, -148, -41, null], "600 K": [-419, -228, -79, null], "900 K": [-474, -280, -113, null]}, "seebeck_coefficient_with_scattering_by_density_of_states_microvolt_per_K": {"300 K": [-279, -109, -21, null], "600 K": [-368, -180, -46, null], "900 K": [-420, -227, -70, null]}, "seebeck_coefficient_by_axis_microvolt_per_K": {"a": {"300 K": [-329, -149, -41, null], "600 K": [-420, -229, -80, null], "900 K": [-475, -281, -114, null]}, "b": {"300 K": [-329, -148, -41, null], "600 K": [-419, -228, -79, null], "900 K": [-474, -280, -113, null]}, "c": {"300 K": [-328, -148, -40, null], "600 K": [-419, -227, -78, null], "900 K": [-473, -278, -112, null]}}, "conductivity_over_relaxation_time_1e18_per_ohm_m_s": {"300 K": [0.099, 0.97, 8.6, null], "600 K": [0.095, 0.93, 8.5, null], "900 K": [0.091, 0.9, 8.3, null]}, "conductivity_over_relaxation_time_by_axis_1e18_per_ohm_m_s": {"a": {"300 K": [0.1, 1.0, 8.9, null], "600 K": [0.097, 0.96, 8.8, null], "900 K": [0.094, 0.93, 8.6, null]}, "b": {"300 K": [0.097, 0.95, 8.4, null], "600 K": [0.093, 0.92, 8.3, null], "900 K": [0.089, 0.88, 8.1, null]}, "c": {"300 K": [0.098, 0.96, 8.4, null], "600 K": [0.093, 0.92, 8.3, null], "900 K": [0.089, 0.88, 8.1, null]}}, "fermi_level_above_the_conduction_band_bottom_eV": {"300 K": [-0.03, 0.05, 0.26, null], "600 K": [-0.12, 0.01, 0.25, null], "900 K": [-0.23, -0.04, 0.23, null]}, "conductivity_mass_in_electron_masses": {"300 K": [0.28, 0.29, 0.33, null], "600 K": [0.3, 0.3, 0.33, null], "900 K": [0.31, 0.31, 0.34, null]}, "seebeck_mass_in_electron_masses": {"300 K": [0.28, 0.28, 0.29, null], "600 K": [0.28, 0.28, 0.3, null], "900 K": [0.29, 0.29, 0.3, null]}, "highest_power_factor_over_relaxation_time_1e10_W_per_m_K2_s": {"300 K": 2.1, "600 K": 5.9, "900 K": 11}, "doping_at_that_power_factor_per_cm3": {"300 K": 1e+19, "600 K": 4e+19, "900 K": 7e+19}, "seebeck_coefficient_at_that_power_factor_microvolt_per_K": {"300 K": -133, "600 K": -134, "900 K": -134}, "gap_of_these_bands_eV": 2.29}, "structure": {"cell": {"a": 9.463, "b": 5.531, "c": 5.169}, "sites": [["Zn", "8b", 0.1594, 0.1751, 0], ["Al", "4a", 0, 0.3406, 0.4963], ["O", "8b", 0.1551, 0.1761, 0.6045], ["N", "4a", 0, 0.3548, 0.1405]], "relaxed_in": "r²SCAN", "starting_structure": "a calculated one from the Alexandria database"}, "ground_state": {"method": "r²SCAN", "program": "dft", "energy_above_hull_meV_per_atom": 10, "magnetic_order": "none"}, "notes_on_the_results": {"notes": ["The bands have a gap of 2.29 eV, against a gap of 2.30 eV without spin–orbit coupling.", "Within 0.3 eV of their bottom, the conduction bands have minima at Γ (one valley).", "A null Seebeck coefficient at one doping is where the Fermi level would lie over 0.5 eV beyond the gap, which wasn't calculated."]}, "run_times": {"this_property": ["r²SCAN+SOC single point with band energies, 3 runs (12 atoms, 72 k-points): from 9 s (bands at 27 k-points) to 16 s (bands at 62 k-points) on 16 vCPUs (AMD EPYC), summing to 40 s.", "BoltzTraP2, band interpolation and Boltzmann transport (12 atoms, 12 bands, 127 irreducible k-points): 7 s on 4 vCPUs (Intel Xeon).", "BoltzTraP2, band interpolation and search for valleys (12 atoms, 12 bands, 127 irreducible k-points): 4 s on 4 vCPUs (Intel Xeon).", "Together these used 11 vCPU-minutes."]}}